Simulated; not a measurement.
{"formula": "Y6Co2Zn", "space_group": "Immm", "property": "magnetic moments under pressure", "method": {"name": "r²SCAN, from cells of slightly less and more volume with the shape and atoms relaxed, at 0 K", "program": "dft", "known_error": "In our tests of r²SCAN on three strongly magnetic metals, the net moment's fall with pressure was within 12% of the measured one in two of them, but three times too small in YFe₂, and in 29 crystals whose d ln m/d ln V was 1 or more, another meta-GGA found no magnetic order in half, and typically differed by a factor of two in the rest."}, "notes": ["The remaining notes are on the crystal's structure and ground state.", "r²SCAN puts the magnetic metals Cr, Fe and Co too low in energy beside many of their compounds, so one that has been made can seem unstable, most of all where that element is among its competing phases.", "r²SCAN can give a metal moments that are too large, or that the real one lacks, and can choose the wrong order."], "caution": "The crystal's structure or ground state is in some doubt; see the notes after the results.", "structure": {"cell": {"a": 9.391, "b": 9.601, "c": 9.925}, "sites": [["Y", "8l", 0, 0.2986, 0.2279], ["Y", "8m", 0.2019, 0, 0.1802], ["Y", "8n", 0.285, 0.3177, 0], ["Co", "4g", 0, 0.1184, 0], ["Co", "4i", 0, 0, 0.3911], ["Zn", "2b", 0, 0.5, 0.5], ["Zn", "2d", 0.5, 0, 0.5]], "relaxed_in": "r²SCAN", "starting_structure": "a calculated one from the Open Quantum Materials Database"}, "values": {"log_moment_slope_with_log_volume": 2.01, "hydrostatic_bulk_modulus_GPa": 52.3}, "ground_state": {"method": "r²SCAN", "program": "dft", "energy_above_hull_meV_per_atom": 20, "magnetic_order": "antiferromagnetic", "kind_of_order_is_decided_in_this_method": false}, "notes_on_the_results": {"notes": ["With 2% less and more volume (steps of 0.02 in ln V), and the shape and atoms relaxed, in the same magnetic order, the pressure changes by +1.09 and −1.01 GPa, which is a bulk modulus of 52.3 GPa. Each 1% of volume changes a by 0.31%, b by 0.38% and c by 0.30%.", "The integral of the spin density's size, which is 0.52 μB per atom, changes by −4.20% when squeezed and by +3.83% when stretched, so d ln m/d ln V is 2.01.", "The remaining notes are on the crystal's structure and ground state.", "The magnetic order is undecided, since the lowest states are too close to rank with confidence."]}, "run_times": {"this_property": ["r²SCAN relaxation in a fixed cell, 6 runs (36 atoms, 120 k-points, spin-polarised): from 2.1 min (2 steps) to 4.0 min (5 steps) on 16 vCPUs (AMD EPYC), summing to 17 min."]}}